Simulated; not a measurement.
{"series": "The resistivity of foreign atoms on the Ca site of Al2Ca", "what_changes": "the foreign element", "about": "These values are gathered from the members' own records, and the series may have further members that aren't given here. A pair of members is compared in the methods that have both. The methods disagree on it if two put it in opposite orders, each by more than any stated margin, and it's otherwise too close to tell if one is within that margin. Signs are counted likewise. A percentage is null where the mean size is within the margin. Agreement between methods doesn't show that they're right.", "quantities": [{"quantity": "the added resistivity in the dilute limit, in µΩ·cm per at.%, as a mean over directions", "methods_and_checks": ["The cold residual resistivity of a lone relaxed defect, by plane-wave PAW DFT, with no spin–orbit coupling. This method passed its lab check on elemental metals. The main method differed from the measured residual resistivities of 67 solutes and vacancies, in 12 elemental metals, by 30% on average, where our limit for passing is 35%. The 6 vacancies were off by a factor of 1.6 on average (5 too high), and the 12 solutes in cobalt by a factor of 1.6 on average (11 too low). The worst was a magnetic solute, too low by a factor of 4.9 in r²SCAN, but within a quarter in three other functionals. The main method differed from 6 less certain values, among them Ru's only two, by a factor of 2.3 on average. We found no measurement for Rh, Ir or a compound."], "members": [{"member": "C begun on the Ca site, with a host atom displaced", "note": "A host atom has moved 3.27 Å from its site, so the name says only how the defect began, and the method is less reliable for it.", "r²SCAN": 32.0, "PBEsol": 30.5, "RPBE": 29.8, "LAK": 32.4}, {"member": "N beside a vacancy on the Ca site", "note": "A host atom has moved 0.85 Å from its site, so the name says only how the defect began, and the method is less reliable for it.", "r²SCAN": 20.7, "PBEsol": 20.2, "RPBE": 19.4, "LAK": 20.8}, {"member": "O bound to a vacancy on the Ca site", "r²SCAN": 16.2, "PBEsol": 15.9, "RPBE": 15.1, "LAK": 16.4}, {"member": "Cl", "r²SCAN": 16.9, "PBEsol": 16.4, "RPBE": 15.7, "LAK": 17.6}], "agreement": {"margin": 0.1, "all methods": {"on_each_member's_sign": {"agree": 4, "disagree": 0}, "on_each_pair's_order": {"agree": 6, "disagree": 0}}, "PBEsol against r²SCAN": {"on_each_member's_sign": {"agree": 4, "disagree": 0}, "on_each_pair's_order": {"agree": 6, "disagree": 0}, "mean_difference": -0.7, "mean_absolute_difference_as_percent_of_the_mean_size": 3.3, "mean_absolute_difference_in_changes_between_members_as_percent_of_their_mean_size": 7.0}, "RPBE against r²SCAN": {"on_each_member's_sign": {"agree": 4, "disagree": 0}, "on_each_pair's_order": {"agree": 6, "disagree": 0}, "mean_difference": -1.45, "mean_absolute_difference_as_percent_of_the_mean_size": 6.8, "mean_absolute_difference_in_changes_between_members_as_percent_of_their_mean_size": 6.6}, "LAK against r²SCAN": {"on_each_member's_sign": {"agree": 4, "disagree": 0}, "on_each_pair's_order": {"agree": 6, "disagree": 0}, "mean_difference": 0.35, "mean_absolute_difference_as_percent_of_the_mean_size": 1.6, "mean_absolute_difference_in_changes_between_members_as_percent_of_their_mean_size": 3.9}}}]}